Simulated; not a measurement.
{"what": "The least recoil energy that knocks F off a surface, as in sputtering and in the ion step of plasma atomic layer etching", "surface": "fluorinated monoclinic HfO₂(001), with 7.6 bridging F per nm²", "kick": "It's given to the F atom, along the outward normal.", "series": "Other records change the material, its ending, the modifier, its coverage, the kicked atoms or the angle.", "method": "Born–Oppenheimer molecular dynamics in plane-wave PAW DFT, with r²SCAN in VASP, a cutoff of 400 eV and no dipole correction. It has Γ alone, Gaussian smearing of 0.08 eV, whose free energy it follows, and the PAW files F, Hf_pv and O.", "search": "The kicked atoms are given one common velocity, and the rest start still, at 0 K. Velocity Verlet moves them on VASP's forces, with no thermostat and a time step that keeps each move under about 0.1 Å. As bonds stretch, the electrons are solved again from spin-polarised starts, and a lower state is taken. A trial near the threshold then goes back to about where that state became the lower. The energy that it still gains is added to the outward motion of the kicked atoms and their ligands. A trial ends once the leading atom has turned back, or has come clear, with whatever it carries, by 2.5 Å more than the covalent radii's sum and at least 4 Å, or by 0.8 Å less once it's over the whole slab and pulled by under 0.2 eV/Å. One that does neither in 1.6 ps or 700 steps, or that nears the slab's next image, counts as not leaving. One that is clear counts as leaving if it has energy to spare. That is its kinetic energy along the normal, less the binding that remains and the numerical drift of the total energy, of which a hot molecule, or one with atoms that weren't kicked, is charged only its rise's share. The binding comes from the slab and the fragment calculated apart, each neutral and as it stands. Kicks are tried until one that takes it off and one that doesn't lie within 6%. That assumes that a stronger kick never does less, which can fail where the atom runs into others or can take them with it. Where that seemed likely, a weaker kick was tried too.", "limits": "This is one site and one direction, and counts only the first flight. What leaves is taken to be neutral, and the electrons stay in their lowest state that was found. Their total spin is free to change, which a real flight may be too quick for, and would then cost more. There are no vibrations, which would spread the threshold, and no spin–orbit coupling, which would lower it for a heavy open-shell atom. It isn't the ion energy at which sputtering begins, since an ion passes on only part of its energy, and that has to be turned outwards.", "check_against_measurements": "Three thresholds in r²SCAN were checked against electron-beam damage. A threshold's largest part is the energy to free an atom, which was checked by 24 elements' cohesive energies, without zero-point or spin–orbit terms. In r²SCAN those are a mean of 0.36 eV (6%) off, and the differences between elements 0.51 eV (25%), of which 94% have the right sign. The three thresholds meet the marks that were set beforehand, and those differences miss theirs, of 20%. Neither check has a surface of this sort, so it's unchecked.", "slab": "Hf₃₂F₁₆O₅₆, over 106 Å². The slab was cut from the bulk crystal, with 4 trilayers, of which the lowest is held. Water was split on it, at places that were sought with the learned potential PET-MAD and ranked in r²SCAN+rVV10, and each OH was then replaced by F. Its back has the same ending, which is held too. A form in which half of the F have changed places with O is lower by about 0.01 eV for each F. A search found a rearranged form of the unmodified surface that r²SCAN+rVV10 puts 0.20 eV a cell lower, which wasn't used. Its lattice is r²SCAN+rVV10's, from our DFT code. Its free atoms were relaxed in r²SCAN in VASP, to a largest force of 0.04 eV/Å.", "threshold_in_r²SCAN": {"eV": 8.29, "between_eV": [8.28, 8.735], "found": "where the spare energy vanishes, by interpolation", "the_F_leaves_just_above_it_as": "F", "ratio_to_the_frozen_removal_energy": 1.13}, "doubts": ["Some of these results are doubtful; see the notes after them."], "the_kicked_atoms": {"about": "In r²SCAN, before the kick. Bonds are judged by distance, up to 1.25 times the covalent radii's sum, but none is counted between a compound's cations, and only one for an H on a non-metal. Bader's charges scatter by about 0.1 e between like atoms.", "kicked_mass_Da": 19.0, "depth_of_the_F_under_the_highest_atom_Å": 0.0, "bonds_to_the_rest_Å": {"F–Hf": [2.08, 2.12]}, "Bader_charges_e": {"the_kicked_F": -0.73, "mean_of_the_atoms_that_hold_it": {"Hf": 2.65}}, "the_slab's_gap_on_these_k_points_eV": 4.82}, "frozen_removal_energy": {"about": "The energy to take the kicked atoms far away with every atom frozen, theirs and the slab's, as single points on the r²SCAN structure. The slab and the free atoms are each neutral, and each the lowest that a few starting spins led to. The other methods start from r²SCAN's electronic states, and only rVV10 has long-range dispersion. Nothing relaxes, so it's more than a desorption energy.", "eV": {"r²SCAN": 7.33, "r²SCAN+rVV10": 7.41, "PBEsol": 7.58, "RPBE": 6.78, "HSE06": 7.09}, "the_methods": "agree that it costs energy", "spread_eV": 0.8, "spread_%_of_r²SCAN's": 11.0, "moments_in_r²SCAN_μB": {"free F": 1, "the slab that is left": 1.0}}, "trials_in_r²SCAN": [{"kick_eV": 8.28, "outcome": "F comes clear, but would fall back", "after_fs": 60, "steps_calculated": 40, "highest_rise_Å": 3.55, "kinetic_energy_along_the_normal_eV": 1.68, "binding_that_remains_eV": 1.61, "spare_eV": -0.01, "gained_by_changes_of_spin_state_eV": 0.03, "drift_of_the_total_energy_%_of_the_kick": 1.0}, {"kick_eV": 8.735, "outcome": "F leaves", "after_fs": 56, "steps_calculated": 40, "highest_rise_Å": 3.56, "kinetic_energy_along_the_normal_eV": 2.13, "binding_that_remains_eV": 1.56, "spare_eV": 0.5, "gained_by_changes_of_spin_state_eV": 0.03, "drift_of_the_total_energy_%_of_the_kick": 0.8}, {"kick_eV": 10.57, "outcome": "F leaves", "after_fs": 44, "steps_calculated": 39, "highest_rise_Å": 3.48, "kinetic_energy_along_the_normal_eV": 4.02, "binding_that_remains_eV": 1.53, "spare_eV": 2.42, "gained_by_changes_of_spin_state_eV": 0.04, "drift_of_the_total_energy_%_of_the_kick": 0.7}], "the_slowest_flight_that_left": {"about": "In r²SCAN, after the kick of 8.735 eV. The rise, the kinetic energy and the pull are along the normal, for the centre of mass of the kicked atoms with any ligands that hung on them, less any that have broken away. Their moment is that within the PAW spheres, which hold only part of it.", "columns": ["fs", "rise_Å", "kinetic_energy_eV", "the_cell's_potential_energy_eV", "pull_back_eV_per_Å", "moment_μB"], "rows": [[5.84, 0.54, 7.67, 1.08, 3.11, 0.0], [12.28, 1.07, 5.93, 2.78, 3.17, 0.0], [18.36, 1.52, 4.67, 3.95, 2.49, 0.0], [26.66, 2.05, 3.56, 4.99, 1.7, 0.0], [36.08, 2.58, 2.8, 5.69, 1.18, 0.0], [44.72, 3.02, 2.43, 6.02, 0.69, 0.29], [55.83, 3.56, 2.13, 6.32, 0.4, 0.34]], "hardest_pull_eV_per_Å": 3.36, "at_a_rise_of_Å": 0.89, "as_F_comes_clear": {"angle_from_the_normal_deg": 8, "kinetic_energy_of_its_sideways_motion_eV": 0.04, "kinetic_energy_of_the_slab_eV": 0.32, "largest_move_of_an_atom_of_the_slab_Å": 0.33}}, "least_energy_of_a_particle_that_could_give_the_kick": {"about": "By the kinematics of one elastic head-on collision, from the r²SCAN threshold. They hold only for one direct hit from behind the atom, as by an electron that has crossed a thin foil, and aren't thresholds for a plasma's ions.", "an_ion_eV": {"He": 14.4, "Ne": 8.3, "Ar": 9.49, "Kr": 13.8, "Xe": 18.8}, "an_electron_keV": 67.3}, "tests_of_the_method": {"The frozen removal energy in r²SCAN on a shifted 2×2 mesh": {"eV": 7.34, "difference_eV": 0.0, "difference_%": 0.1}}, "structure": {"about": "In Å, with atoms counted from 0.", "cell": [[10.179, 0.0, 0.0], [0.0, 10.368, 0.0], [0.0, 0.0, 24.4]], "symbols": ["F", "F", "F", "F", "O", "O", "O", "O", "F", "F", "F", "F", "Hf", "Hf", "Hf", "Hf", "Hf", "Hf", "Hf", "Hf", "O", "O", "O", "O", "O", "O", "O", "O", "O", "O", "O", "O", "O", "O", "O", "O", "Hf", "Hf", "Hf", "Hf", "Hf", "Hf", "Hf", "Hf", "O", "O", "O", "O", "O", "O", "O", "O", "O", "O", "O", "O", "O", "O", "O", "O", "Hf", "Hf", "Hf", "Hf", "Hf", "Hf", "Hf", "Hf", "O", "O", "O", "O", "O", "O", "O", "O", "O", "O", "O", "O", "O", "O", "O", "O", "Hf", "Hf", "Hf", "Hf", "Hf", "Hf", "Hf", "Hf", "F", "F", "F", "F", "O", "O", "O", "O", "F", "F", "F", "F"], "positions": [[4.031, 1.17, 2.0], [4.032, 6.354, 2.0], [9.121, 1.17, 2.0], [9.121, 6.354, 2.0], [4.256, 8.927, 2.235], [9.346, 8.927, 2.235], [4.256, 3.742, 2.235], [9.346, 3.743, 2.235], [6.488, 6.151, 2.609], [6.487, 0.966, 2.609], [1.398, 0.966, 2.609], [1.398, 6.151, 2.609], [8.123, 10.096, 3.149], [8.124, 4.912, 3.149], [3.034, 10.096, 3.149], [3.034, 4.912, 3.149], [0.0, 7.572, 3.374], [0.001, 2.387, 3.374], [5.09, 7.572, 3.374], [5.09, 2.387, 3.374], [6.765, 3.53, 3.748], [1.676, 8.714, 3.748], [1.676, 3.53, 3.748], [6.765, 8.714, 3.748], [8.695, 6.424, 4.466], [3.606, 1.24, 4.466], [8.695, 1.24, 4.466], [3.606, 6.424, 4.466], [9.116, 9.081, 4.772], [4.026, 9.08, 4.772], [9.116, 3.896, 4.772], [4.026, 3.896, 4.772], [5.937, 6.788, 5.261], [5.937, 1.603, 5.261], [0.847, 6.788, 5.261], [0.847, 1.603, 5.261], [2.455, 2.775, 5.661], [2.455, 7.959, 5.66], [7.545, 2.775, 5.66], [7.545, 7.959, 5.66], [9.798, 5.414, 6.113], [9.798, 0.23, 6.113], [4.709, 5.414, 6.113], [4.709, 0.23, 6.113], [1.268, 4.217, 6.449], [6.357, 4.217, 6.449], [1.268, 9.401, 6.449], [6.357, 9.401, 6.449], [8.232, 6.509, 7.042], [8.232, 1.325, 7.043], [3.143, 6.509, 7.043], [3.143, 1.325, 7.043], [3.614, 3.846, 7.347], [3.614, 9.03, 7.347], [8.704, 3.846, 7.347], [8.704, 9.03, 7.347], [0.397, 0.952, 7.949], [5.487, 0.952, 7.949], [5.487, 6.136, 7.949], [0.397, 6.136, 7.949], [2.049, 4.94, 8.28], [2.049, 10.124, 8.28], [7.139, 4.939, 8.28], [7.139, 10.124, 8.28], [9.386, 7.585, 8.732], [9.386, 2.401, 8.732], [4.297, 7.585, 8.732], [4.297, 2.401, 8.732], [0.824, 8.743, 9.12], [0.824, 3.559, 9.12], [5.914, 8.743, 9.12], [5.913, 3.559, 9.12], [2.722, 6.458, 9.623], [7.812, 6.458, 9.623], [2.722, 1.273, 9.623], [7.812, 1.274, 9.623], [3.157, 9.112, 9.92], [8.246, 3.928, 9.92], [3.157, 3.928, 9.92], [8.246, 9.112, 9.92], [5.063, 1.662, 10.661], [10.152, 1.663, 10.661], [10.153, 6.847, 10.661], [5.063, 6.847, 10.661], [6.748, 7.967, 11.01], [6.748, 2.783, 11.01], [1.659, 7.967, 11.01], [1.658, 2.783, 11.01], [3.708, 0.272, 11.246], [3.708, 5.456, 11.246], [8.798, 0.272, 11.246], [8.797, 5.456, 11.246], [0.27, 4.223, 11.743], [5.36, 9.408, 11.744], [0.27, 9.407, 11.743], [5.36, 4.223, 11.743], [2.487, 6.626, 12.159], [7.577, 6.626, 12.158], [2.487, 1.442, 12.158], [7.577, 1.441, 12.158], [7.804, 9.194, 12.373], [7.804, 4.01, 12.373], [2.715, 9.194, 12.372], [2.714, 4.01, 12.373]], "held_atoms": [0, 1, 2, 3, 4, 5, 6, 7, 8, 9, 10, 11, 12, 13, 14, 15, 16, 17, 18, 19, 20, 21, 22, 23, 24, 25, 26, 27], "kicked_atoms": [100], "direction_of_the_kick": [0, 0, 1], "moves_of_over_0.2_Å_by_the_end_of_the_trial_at_8.735_eV": {"O 79": [-0.05, -0.03, 0.32], "F 100": [0.15, 0.18, 3.56]}}, "notes_on_the_results": {"doubts": ["At 8.28 eV much binding remained where the trajectory stopped, 1.61 eV (19% of the kick). That usually means that the fragment still shares charge with the slab, which r²SCAN exaggerates. Any further loss to the slab is neglected.", "At 8.735 eV much binding remained where the trajectory stopped, 1.56 eV (18% of the kick). That usually means that the fragment still shares charge with the slab, which r²SCAN exaggerates. Any further loss to the slab is neglected."]}, "run_times": ["r²SCAN relaxation in VASP (104 atoms): 489 s on 32 vCPUs (AMD EPYC).", "single point in VASP (r²SCAN), 7 runs (103 to 104 atoms): 113 to 710 s each on 32 vCPUs (AMD EPYC, Intel Xeon).", "single points of a free atom or molecule in VASP, in several spin states (r²SCAN) (1 atoms): 45 s on 16 vCPUs (AMD EPYC).", "a leg of a r²SCAN trajectory in VASP, 3 runs (104 atoms): 3,655 to 4,216 s each on 32 vCPUs (AMD EPYC, Intel Xeon).", "single points in VASP (r²SCAN, r²SCAN+rVV10, PBEsol, RPBE), 2 runs (103 to 104 atoms): 178 to 334 s each on 32 vCPUs (AMD EPYC).", "single points of a free atom or molecule in VASP, in several spin states (r²SCAN, r²SCAN+rVV10, PBEsol, RPBE) (1 atoms): 59 s on 16 vCPUs (AMD EPYC).", "r²SCAN single point in VASP, with Bader's charges by critic2 (104 atoms): 116 s on 32 vCPUs (AMD EPYC).", "single points in VASP (r²SCAN, HSE06), 2 runs (103 to 104 atoms): 668 to 1,249 s each on 32 vCPUs (AMD EPYC).", "single points of a free atom or molecule in VASP, in several spin states (r²SCAN, HSE06) (1 atoms): 47 s on 16 vCPUs (AMD EPYC)."]}